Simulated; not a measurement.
{"formula": "CuZn(SeO3)2", "space_group": "P2_1/c", "property": "relaxed structure and formation energy", "method": {"name": "r²SCAN", "program": "dft", "known_error": "On oxides and halides in our tests, it missed measured formation enthalpies by 0.07 eV per atom and volumes by 1% on average. Its competing phases and elements may have used any of our builds. Put on one zero, their energies agreed within 0.13 meV per atom in nine of ten, but about one magnetic run in fifty ended in another state."}, "notes": ["A learned potential took the relaxation's first steps, and DFT finished it. No distortion of lower symmetry was looked for, except any that an order of spins or orbitals brings, so the crystal may be unstable against one.", "The hull is built from a list of measured and predicted phases of these elements, in the same method. Most of those were relaxed by a learned potential and then loosely by DFT, which in a few left the potential's cell as it was.", "In our tests the cohesive energies of 22 transition metals missed by 0.4 eV per atom on average, and a compound carries its elements' errors in proportion.", "A label such as O1 counts that element's sites, in the structure's order.", "The formation energy is relative to fcc Cu, hcp Zn, trigonal Se and O₂ molecules.", "Our list of phases has no other structure of this formula, so none was compared.", "The relaxed crystal is itself among the listed phases, one from the Materials Project.", "r²SCAN binds monovalent Cu in oxides too weakly against divalent Cu and the metal, by about 0.1 eV for each Cu atom in our test against measurement. So it makes Cu₂O unstable against CuO and Cu, though the real one is stable.", "r²SCAN can choose the wrong magnetic order, or give one to a crystal that really has none."], "caution": "Some of these results are doubtful; see the notes after them.", "values": {"formation_energy_eV_per_atom": -0.951, "energy_above_hull_meV_per_atom": 41, "cohesive_energy_eV_per_atom": 3.7, "band_gap_eV": 1.26, "gap_is_direct": false, "least_direct_gap_eV": 1.33, "density_g_per_cm3": 5.44, "volume_Å3_per_atom": 11.69, "magnetic_order": "ferromagnetic", "kind_of_order_is_decided_in_this_method": false, "net_moment_μB_per_formula_unit": 1.0, "dimensions_of_bonding": 3, "is_polar": false, "nearest_neighbours_Å": {"Se–O": 1.71, "Zn–O": 1.93, "Cu–O": 1.97}, "neighbours": {"Cu": "6 O (2 at 1.97, 2 at 2.03 and 2 at 2.47 Å) [CuO₆ octahedron, uneven bonds, angles 82 to 98°]", "Zn": "6 O (2 at 1.93, 2 at 2.23 and 2 at 2.42 Å, the nearest two 180° apart) [ZnO₆ octahedron, uneven bonds, angles 82 to 98°]", "Se": "3 O (1 at 1.71, 1 at 1.72 and 1 at 1.73 Å) [SeO₃ trigonal pyramid]", "O1": "1 Se at 1.73 Å, 1 Cu at 2.03 Å and 1 Zn at 2.23 Å", "O2": "1 Se at 1.72 Å, 1 Cu at 1.97 Å (Se–O–Cu 130°) and 1 Zn at 2.42 Å", "O3": "1 Se at 1.71 Å, 1 Zn at 1.93 Å (Se–O–Zn 130°) and 1 Cu at 2.47 Å"}, "shortest_distances_of_other_pairs_Å": {"Cu–Zn": 3.75}, "lowest_mixture_of_other_formulas": [{"formula": "CuSeO3", "space_group": "Pbca", "share_of_atoms": 0.5, "formation_energy_eV_per_atom": -0.789, "structure_is_from": "the Materials Project"}, {"formula": "ZnSeO3", "space_group": "Pbca", "share_of_atoms": 0.5, "formation_energy_eV_per_atom": -1.193, "structure_is_from": "the Materials Project"}], "energy_above_that_mixture_meV_per_atom": 41}, "structure": {"cell": {"a": 5.241, "b": 5.951, "c": 8.993, "beta": 123.53}, "sites": [["Cu", "2a", 0, 0, 0], ["Zn", "2d", 0.5, 0, 0.5], ["Se", "4e", 0.2579, 0.039, 0.7549], ["O", "4e", 0.0652, 0.5732, 0.7394], ["O", "4e", 0.1827, 0.1982, 0.5752], ["O", "4e", 0.4683, 0.7031, 0.5742]], "relaxed_in": "r²SCAN", "before_relaxation": {"source": "a calculated one from the Alexandria database", "space_group": "P2_1/c", "cell": {"a": 5.398, "b": 6.05, "c": 9.133, "beta": 123.61}, "sites": [["Cu", "2a", 0, 0, 0], ["Zn", "2d", 0.5, 0, 0.5], ["Se", "4e", 0.2544, 0.043, 0.7567], ["O", "4e", 0.064, 0.5778, 0.7368], ["O", "4e", 0.1782, 0.2008, 0.5763], ["O", "4e", 0.4708, 0.7058, 0.5722]]}}, "notes_on_the_results": {"notes": ["Through its 6 O, Cu shares corners with 6 Zn and 6 Se. Through its 6 O, Zn shares corners with 6 Cu and 6 Se. Through its 3 O, Se shares corners with 3 Cu and 3 Zn.", "The magnetic order is undecided, since the lowest states are too close to rank with confidence.", "The gap depends on the order: in r²SCAN and on the same k-points, another state, with opposed spins and no net moment, has a gap that is 0.09 eV wider.", "The band gap is indirect, from a point near k = (0.15, 0.02, 0.28) to Γ. Both edges of the gap belong to the minority spin. The least direct gap within one spin lies at a point near k = (0.17, 0.03, 0.11). Here k is in the reciprocal axes of the conventional cell.", "Without a U, the gap in r²SCAN of a compound with moments on an open d shell can be several times too narrow."]}, "run_times": {"relaxation_and_ground_state": ["The learned potential PET-MAD, first guess at the structure, which DFT may not use (20 atoms): 13 s on 4 vCPUs (AMD EPYC).", "r²SCAN single point, 7 runs (20 atoms): from 10 s (36 k-points, light settings) to 19 s (48 k-points, spin-polarised, light settings) on 4 vCPUs (AMD EPYC), summing to 1.9 min.", "r²SCAN single point, 13 runs (spin-polarised): from 7 s (20 atoms, 36 k-points, light settings) to 2.8 min (80 atoms, 60 k-points) on 16 vCPUs (AMD EPYC), summing to 7.2 min.", "r²SCAN relaxation (20 atoms, 36 k-points, spin-polarised, 8 steps): 13 s on 16 vCPUs (AMD EPYC).", "r²SCAN single point with band energies, 3 runs (20 atoms, 240 k-points, spin-polarised): from 33 s (bands at 51 k-points) to 40 s (bands at 57 k-points) on 16 vCPUs (AMD EPYC), summing to 1.8 min.", "Together these used 2.6 vCPU-hours."]}}